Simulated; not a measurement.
{"series": "Ions by the loss of Cl from CClBrₙ, in the gas", "what_changes": "the number of Br ligands, n", "about": "These values are gathered from the members' own records, and the series may have further members that aren't given here. A pair of members is compared in the methods that have both. The methods disagree on it if two put it in opposite orders, each by more than any stated margin, and it's otherwise too close to tell if one is within that margin. Signs are counted likewise. A percentage is null where the mean size is within the margin. Agreement between methods doesn't show that they're right.", "quantities": [{"quantity": "the threshold at 0 K of dissociative attachment, with the electron on what is lost, in eV", "methods_and_checks": ["A threshold is the least energy that an electron has to bring for the parts at rest, with no barrier or resonance calculated, and a negative one means that the step gives out energy. Single points in PySCF, in a triple-zeta basis with diffuse functions (quadruple zeta for CCSD(T)), on ωB97X-D3(BJ) structures, with a shared spin–orbit shift and, unless the value is vertical, zero-point energy. A member may never have been made. Each ion has the lowest form that any start reached. Other isomers weren't searched for, and may lie lower. Thresholds of attachment aren't checked against measurements."], "members": [{"member": "e⁻ + CCl → C + Cl⁻", "ωB97M-V": 0.6, "PBE0-D3(BJ)": 0.79, "r²SCAN-D4": 0.73, "B2GP-PLYP-D3(BJ)": 0.52, "CCSD(T)": 0.55}, {"member": "e⁻ + CClBr → CBr + Cl⁻", "ωB97M-V": -0.16, "PBE0-D3(BJ)": -0.09, "r²SCAN-D4": -0.15, "B2GP-PLYP-D3(BJ)": -0.22, "CCSD(T)": -0.19}, {"member": "e⁻ + CClBr2 → CBr2 + Cl⁻", "ωB97M-V": -0.62, "PBE0-D3(BJ)": -0.35, "r²SCAN-D4": -0.46, "B2GP-PLYP-D3(BJ)": -0.53, "CCSD(T)": -0.67}, {"member": "e⁻ + CClBr3 → CBr3 + Cl⁻", "ωB97M-V": -0.64, "PBE0-D3(BJ)": -0.72, "r²SCAN-D4": -0.85, "B2GP-PLYP-D3(BJ)": -0.67, "CCSD(T)": -0.63}], "agreement": {"margin": 0.05, "all methods": {"on_each_member's_sign": {"agree": 4, "disagree": 0}, "on_each_pair's_order": {"agree": 5, "disagree": 0, "too_close_to_tell": 1}}, "PBE0-D3(BJ) against ωB97M-V": {"on_each_member's_sign": {"agree": 4, "disagree": 0}, "on_each_pair's_order": {"agree": 5, "disagree": 0, "too_close_to_tell": 1}, "mean_difference": 0.113, "mean_absolute_difference_as_percent_of_the_mean_size": 30.2, "mean_absolute_difference_in_changes_between_members_as_percent_of_their_mean_size": 28.0}, "r²SCAN-D4 against ωB97M-V": {"on_each_member's_sign": {"agree": 4, "disagree": 0}, "on_each_pair's_order": {"agree": 5, "disagree": 0, "too_close_to_tell": 1}, "mean_difference": 0.0225, "mean_absolute_difference_as_percent_of_the_mean_size": 25.2, "mean_absolute_difference_in_changes_between_members_as_percent_of_their_mean_size": 29.4}, "B2GP-PLYP-D3(BJ) against ωB97M-V": {"on_each_member's_sign": {"agree": 4, "disagree": 0}, "on_each_pair's_order": {"agree": 5, "disagree": 0, "too_close_to_tell": 1}, "mean_difference": -0.02, "mean_absolute_difference_as_percent_of_the_mean_size": 12.9, "mean_absolute_difference_in_changes_between_members_as_percent_of_their_mean_size": 12.9}, "CCSD(T) against ωB97M-V": {"on_each_member's_sign": {"agree": 4, "disagree": 0}, "on_each_pair's_order": {"agree": 5, "disagree": 0, "too_close_to_tell": 1}, "mean_difference": -0.03, "mean_absolute_difference_as_percent_of_the_mean_size": 6.9, "mean_absolute_difference_in_changes_between_members_as_percent_of_their_mean_size": 4.8}}}, {"quantity": "the threshold at 0 K of dissociative ionisation, in eV", "methods_and_checks": ["A threshold is the least energy that an electron has to bring for the parts at rest, with no barrier or resonance calculated, and a negative one means that the step gives out energy. Single points in PySCF, in a triple-zeta basis with diffuse functions (quadruple zeta for CCSD(T)), on ωB97X-D3(BJ) structures, with a shared spin–orbit shift and, unless the value is vertical, zero-point energy. A member may never have been made. Each ion has the lowest form that any start reached. Other isomers weren't searched for, and may lie lower. The check that follows covers only the members that are marked as within it. On 16 measured thresholds of dissociative ionisation (of halomethanes, three hydrides and three carbonyls), ωB97M-V is off by a mean of 0.25 eV (2.1%), which passes the limit of 3% that was set beforehand, as do its trends."], "members": [{"member": "e⁻ + CCl → C⁺ + Cl + 2 e⁻", "ωB97M-V": 15.49, "PBE0-D3(BJ)": 15.82, "r²SCAN-D4": 15.97, "B2GP-PLYP-D3(BJ)": 15.35, "CCSD(T)": 15.27}, {"member": "e⁻ + CClBr → CBr⁺ + Cl + 2 e⁻", "note": "It's within the check.", "ωB97M-V": 12.11, "PBE0-D3(BJ)": 12.34, "r²SCAN-D4": 12.36, "B2GP-PLYP-D3(BJ)": 12.01, "CCSD(T)": 11.96}, {"member": "e⁻ + CClBr2 → CBr2⁺ + Cl + 2 e⁻", "ωB97M-V": 11.77, "PBE0-D3(BJ)": 11.8, "r²SCAN-D4": 11.69, "B2GP-PLYP-D3(BJ)": 11.63, "CCSD(T)": 11.69}, {"member": "e⁻ + CClBr3 → CBr3⁺ + Cl + 2 e⁻", "note": "It's within the check.", "ωB97M-V": 10.73, "PBE0-D3(BJ)": 10.62, "r²SCAN-D4": 10.51, "B2GP-PLYP-D3(BJ)": 10.58, "CCSD(T)": 10.72}], "agreement": {"margin": 0.05, "all methods": {"on_each_member's_sign": {"agree": 4, "disagree": 0}, "on_each_pair's_order": {"agree": 6, "disagree": 0}}, "PBE0-D3(BJ) against ωB97M-V": {"on_each_member's_sign": {"agree": 4, "disagree": 0}, "on_each_pair's_order": {"agree": 6, "disagree": 0}, "mean_difference": 0.12, "mean_absolute_difference_as_percent_of_the_mean_size": 1.4, "mean_absolute_difference_in_changes_between_members_as_percent_of_their_mean_size": 10.4}, "r²SCAN-D4 against ωB97M-V": {"on_each_member's_sign": {"agree": 4, "disagree": 0}, "on_each_pair's_order": {"agree": 6, "disagree": 0}, "mean_difference": 0.107, "mean_absolute_difference_as_percent_of_the_mean_size": 2.1, "mean_absolute_difference_in_changes_between_members_as_percent_of_their_mean_size": 16.6}, "B2GP-PLYP-D3(BJ) against ωB97M-V": {"on_each_member's_sign": {"agree": 4, "disagree": 0}, "on_each_pair's_order": {"agree": 6, "disagree": 0}, "mean_difference": -0.132, "mean_absolute_difference_as_percent_of_the_mean_size": 1.1, "mean_absolute_difference_in_changes_between_members_as_percent_of_their_mean_size": 1.0}, "CCSD(T) against ωB97M-V": {"on_each_member's_sign": {"agree": 4, "disagree": 0}, "on_each_pair's_order": {"agree": 6, "disagree": 0}, "mean_difference": -0.115, "mean_absolute_difference_as_percent_of_the_mean_size": 0.9, "mean_absolute_difference_in_changes_between_members_as_percent_of_their_mean_size": 4.8}}}, {"quantity": "the threshold at 0 K of dissociative attachment, with the electron on what remains, in eV", "methods_and_checks": ["A threshold is the least energy that an electron has to bring for the parts at rest, with no barrier or resonance calculated, and a negative one means that the step gives out energy. Single points in PySCF, in a triple-zeta basis with diffuse functions (quadruple zeta for CCSD(T)), on ωB97X-D3(BJ) structures, with a shared spin–orbit shift and, unless the value is vertical, zero-point energy. A member may never have been made. Each ion has the lowest form that any start reached. Other isomers weren't searched for, and may lie lower. Thresholds of attachment aren't checked against measurements."], "members": [{"member": "e⁻ + CCl → C⁻ + Cl", "ωB97M-V": 2.86, "PBE0-D3(BJ)": 2.9, "r²SCAN-D4": 2.82, "B2GP-PLYP-D3(BJ)": 2.85, "CCSD(T)": 2.83}, {"member": "e⁻ + CClBr → CBr⁻ + Cl", "ωB97M-V": 1.97, "PBE0-D3(BJ)": 1.88, "r²SCAN-D4": 1.8, "B2GP-PLYP-D3(BJ)": 1.82, "CCSD(T)": 1.88}, {"member": "e⁻ + CClBr2 → CBr2⁻ + Cl", "ωB97M-V": 1.09, "PBE0-D3(BJ)": 1.15, "r²SCAN-D4": 1.02, "B2GP-PLYP-D3(BJ)": 1.02, "CCSD(T)": 0.93}, {"member": "e⁻ + CClBr3 → CBr3⁻ + Cl", "ωB97M-V": 0.66, "PBE0-D3(BJ)": 0.64, "r²SCAN-D4": 0.46, "B2GP-PLYP-D3(BJ)": 0.58, "CCSD(T)": 0.51}], "agreement": {"margin": 0.05, "all methods": {"on_each_member's_sign": {"agree": 4, "disagree": 0}, "on_each_pair's_order": {"agree": 6, "disagree": 0}}, "PBE0-D3(BJ) against ωB97M-V": {"on_each_member's_sign": {"agree": 4, "disagree": 0}, "on_each_pair's_order": {"agree": 6, "disagree": 0}, "mean_difference": -0.0025, "mean_absolute_difference_as_percent_of_the_mean_size": 3.2, "mean_absolute_difference_in_changes_between_members_as_percent_of_their_mean_size": 6.8}, "r²SCAN-D4 against ωB97M-V": {"on_each_member's_sign": {"agree": 4, "disagree": 0}, "on_each_pair's_order": {"agree": 6, "disagree": 0}, "mean_difference": -0.12, "mean_absolute_difference_as_percent_of_the_mean_size": 7.3, "mean_absolute_difference_in_changes_between_members_as_percent_of_their_mean_size": 7.8}, "B2GP-PLYP-D3(BJ) against ωB97M-V": {"on_each_member's_sign": {"agree": 4, "disagree": 0}, "on_each_pair's_order": {"agree": 6, "disagree": 0}, "mean_difference": -0.0775, "mean_absolute_difference_as_percent_of_the_mean_size": 4.7, "mean_absolute_difference_in_changes_between_members_as_percent_of_their_mean_size": 5.7}, "CCSD(T) against ωB97M-V": {"on_each_member's_sign": {"agree": 4, "disagree": 0}, "on_each_pair's_order": {"agree": 6, "disagree": 0}, "mean_difference": -0.107, "mean_absolute_difference_as_percent_of_the_mean_size": 6.5, "mean_absolute_difference_in_changes_between_members_as_percent_of_their_mean_size": 6.0}}}]}